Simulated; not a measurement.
{"formula": "Ca2Pt4InGa3", "space_group": "P-4m2", "property": "plasma frequency and Fermi velocity", "method": {"name": "r²SCAN", "program": "The DFT code and BoltzTraP2 26.3.1", "known_error": "In our tests on 28 metals, its plasma frequencies missed the measured ones by 13% in the median and were mostly too high, most of all in the magnets Fe and FeSn, at 1.7 and 2.6 times the measured."}, "notes": ["BoltzTraP2 interpolated the bands from 693 irreducible k-points. The sums over the Fermi surface are at 300 K, without spin–orbit coupling. The plasma frequency is Drude's, unscreened. All electrons are taken to have one mean free path λ, which isn't calculated. Correlations that make electrons heavier are left out."], "values": {"plasma_frequency_eV": 3.98, "rms_fermi_velocity_1e5_m_per_s": 5.06, "resistivity_times_mean_free_path_1e-16_ohm_m2": 16.9, "lowest_plasma_frequency_eV": 3.47, "highest_plasma_frequency_eV": 4.22, "resistivity_times_mean_free_path_along_best_axis_1e-16_ohm_m2": 14.6, "resistivity_times_mean_free_path_along_worst_axis_1e-16_ohm_m2": 24.5}, "structure": {"cell": {"a": 4.17, "c": 11.109}, "sites": [["Ca", "2g", 0, 0.5, 0.2433], ["Pt", "1a", 0, 0, 0], ["Pt", "1b", 0.5, 0.5, 0], ["Pt", "2g", 0, 0.5, 0.6497], ["In", "1c", 0.5, 0.5, 0.5], ["Ga", "1d", 0, 0, 0.5], ["Ga", "2g", 0, 0.5, 0.8714]], "relaxed_in": "r²SCAN", "starting_structure": "a calculated one from the Alexandria database"}, "ground_state": {"method": "r²SCAN", "program": "dft", "energy_above_hull_meV_per_atom": 20, "magnetic_order": "none"}, "notes_on_the_results": {"notes": ["The plasma frequency is 4.22 eV in the ab plane and 3.47 along c, with a root mean square of 3.98. On their own k-mesh, these sums have 0.46 states per eV and atom at the Fermi level.", "The resistivity times λ is 14.6 × 10⁻¹⁶ Ω m² in the ab plane and 24.5 along c, with a harmonic mean of 16.9."]}, "run_times": {"this_property": ["r²SCAN single point with band energies (10 atoms, 256 k-points, bands at 50 k-points): 42 s on 4 vCPUs (AMD EPYC).", "r²SCAN single point with band energies, 6 runs (10 atoms, 256 k-points): from 14 s (bands at 115 k-points) to 35 s (bands at 693 k-points) on 16 vCPUs (AMD EPYC), summing to 2.5 min.", "BoltzTraP2, band interpolation and Boltzmann transport, 4 runs (10 atoms, 10 bands): from 5 s (115 irreducible k-points) to 10 s (693 irreducible k-points) on 4 vCPUs (AMD EPYC), summing to 27 s.", "Together these used 45 vCPU-minutes."]}}